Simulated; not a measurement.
{"formula": "ZnBeTe2", "space_group": "Pmn2_1", "property": "lattice thermal conductivity", "of": {"temperature_K": 600}, "method": {"name": "the phonons' Boltzmann equation with three-phonon, four-phonon and isotope scattering, and wave-like tunnelling between branches, on forces from r²SCAN+rVV10", "program": "The DFT code, phono3py 4.13 and FourPhonon 1.3, with our own scripts for the force constants", "known_error": "In our test of r²SCAN near 300 K on 44 crystals that are bonded in three dimensions, it lay typically 13% above single crystals' measured values and 50% above polycrystals', and one in ten was off by a factor of 2."}, "notes": ["Zn and Be are ordered here on sites with like surroundings, over which a real sample may mix them at random. The conductivity is the ordered model's. Scattering by disorder is left out, so the disordered alloy's may be several times lower, above all where it mixes unlike masses.", "The conductivity is a mean over directions, for the perfect lattice as it is at 0 K, whether or not that survives to this temperature.", "The force constants were fitted to the forces in 178 randomly displaced supercells, with Born charges found by perturbation theory with r²SCAN.", "The strongest bonds set the cubic forces' share, which says little of a loosely held atom.", "The carriers' medians are weighted by the heat that each mode carries, and that of the free path needn't be the product of the other two. These medians follow whichever modes still carry the heat, so more scattering can raise them.", "Branches are counted from the lowest at each wavevector.", "The phonons' mesh has 1,377 wavevectors, and a listed mode's share of the heat is that of all its equivalent wavevectors together. The modes nearest Γ also stand for the longer waves that the mesh misses, so their shares, and those of the lowest frequencies, depend on the mesh. The four-phonon rates are sampled at random, so the lifetime and share of a mode that is scattered mostly that way can be far off.", "Tunnelling between branches is in the conductivity, and is left out of the shares of the heat and of the medians.", "The grains' walls are taken to scatter every phonon. The values by axis within one grain have the bulk crystal's tunnelling.", "An element's sites are numbered in the order in which the structure lists them.", "Wavevectors q are in the reciprocal axes of the conventional cell.", "The values leave out spin–orbit coupling.", "The remaining notes are on the crystal's structure and ground state.", "The gap in r²SCAN+rVV10 is typically 20 to 30% too narrow, by our tests.", "With spin–orbit coupling a gap in r²SCAN+rVV10 is usually too narrow, so it needn't be nearer the real one than the gap without."], "values": {"conductivity_W_per_m_K": 7.5, "conductivity_by_axis_W_per_m_K": {"a": 8.7, "b": 6.7, "c": 7.0}, "isotopically_pure_conductivity_W_per_m_K": 7.7, "conductivity_in_100_nm_grains_W_per_m_K": 4.1, "conductivity_by_axis_within_one_100_nm_grain_W_per_m_K": {"a": 5.0, "b": 3.5, "c": 3.7}, "frequency_below_which_heat_is_carried_in_100_nm_grains_cm-1": {"50%": 64, "90%": 112}, "percent_of_heat_by_the_lowest_three_branches_in_100_nm_grains": 47, "lattice_thermal_diffusivity_mm2_per_s": 4.7, "isochoric_heat_capacity_MJ_per_m3_K": 1.6, "heat_carriers": {"median_free_path_nm": 68, "median_speed_km_per_s": 2.1, "median_lifetime_ps": 33, "percent_of_heat_capacity_that_carries_half_the_heat": 1.2}, "frequency_below_which_heat_is_carried_cm-1": {"50%": 40, "90%": 101}, "percent_of_heat_by_frequency_cm-1": {"0 to 40": 50, "40 to 60": 16, "60 to 80": 12, "80 to 100": 11, "100 to 120": 7, "over 120": 4}, "percent_of_heat_by_branch": {"1": 23, "2": 24, "3": 19, "4": 5, "5": 4, "6": 5, "7 to 24": 20}, "modes_that_carry_the_most_heat": [{"branch": 3, "at": "q = (1/17, 0, 0)", "equivalent_wavevectors": 2, "frequency_cm-1": 20, "speed_km_per_s": 4.2, "lifetime_ps": 210, "percent_of_heat": 2.5}, {"branch": 3, "at": "q = (0, 0, 1/9)", "equivalent_wavevectors": 2, "frequency_cm-1": 25, "speed_km_per_s": 4.6, "lifetime_ps": 110, "percent_of_heat": 1.9}, {"branch": 3, "at": "q = (1/17, 0, 1/9)", "equivalent_wavevectors": 4, "frequency_cm-1": 30, "speed_km_per_s": 4.0, "lifetime_ps": 88, "percent_of_heat": 1.8}, {"branch": 3, "at": "q = (1/17, 1/9, 0)", "equivalent_wavevectors": 4, "frequency_cm-1": 30, "speed_km_per_s": 4.1, "lifetime_ps": 84, "percent_of_heat": 1.8}, {"branch": 2, "at": "q = (1/17, 1/9, 1/9)", "equivalent_wavevectors": 8, "frequency_cm-1": 24, "speed_km_per_s": 2.6, "lifetime_ps": 120, "percent_of_heat": 1.8}, {"branch": 3, "at": "q = (1/17, 1/9, 1/9)", "equivalent_wavevectors": 8, "frequency_cm-1": 36, "speed_km_per_s": 3.9, "lifetime_ps": 50, "percent_of_heat": 1.8}, {"branch": 3, "at": "q = (0, 1/9, 0)", "equivalent_wavevectors": 2, "frequency_cm-1": 22, "speed_km_per_s": 4.3, "lifetime_ps": 120, "percent_of_heat": 1.7}, {"branch": 3, "at": "q = (0, 1/9, 1/9)", "equivalent_wavevectors": 4, "frequency_cm-1": 31, "speed_km_per_s": 4.1, "lifetime_ps": 76, "percent_of_heat": 1.7}], "heat_capacity_weighted_anharmonic_linewidth_percent_of_frequency": 1.8, "cubic_forces_at_classical_thermal_displacements_percent_of_harmonic": 28, "four_phonon_percent_of_heat_carrying_phonons_scattering": 19, "tunnelling_percent_of_conductivity": 1}, "structure": {"cell": {"a": 4.121, "b": 7.19, "c": 6.796}, "sites": [["Zn", "2a", 0, 0.0901, 0], ["Be", "2a", 0, 0.4222, 0.4972], ["Te", "2a", 0, 0.1013, 0.3837], ["Te", "2a", 0, 0.4316, 0.8623]], "relaxed_in": "r²SCAN+rVV10", "starting_structure": "a calculated one from the Alexandria database"}, "ground_state": {"method": "r²SCAN+rVV10", "program": "dft", "energy_above_hull_meV_per_atom": 24, "magnetic_order": "none"}, "notes_on_the_results": {"notes": ["The conductivity would be 27% higher without four-phonon scattering, and 2% lower in the relaxation-time approximation.", "Our own correction for the longest sound waves, which phono3py's mesh samples poorly, gives 11% of the conductivity.", "By the fitted force constants, the lowest optical mode at Γ is 45 cm⁻¹, moving the atoms mostly along a, with 63% of its kinetic energy on Te (56% on Te1) and 36% on Zn; and the lowest mode of the waves that double the cell, at q = (0, 1/2, 0), is 39 cm⁻¹, moving the atoms mostly along a, with 63% of its kinetic energy on Te (63% on Te1) and 36% on Zn. Under 40 cm⁻¹ the fit can be off by tens of cm⁻¹, and can hide a weak instability.", "A separate calculation of its harmonic spectrum, by frozen waves, found no imaginary mode at its own wavevectors."]}, "run_times": {"this_property": ["Drawing of randomly displaced supercells: 1 s on 4 vCPUs (Intel Xeon).", "r²SCAN+rVV10 single point, 138 runs: from 8 s (32 atoms, 2×2×2 k-mesh) to 41 s (40 atoms, 12 k-points) on 16 vCPUs, summing to 31 min.", "r²SCAN+rVV10 single point, 44 runs: from 19 s (24 atoms, 2×2×2 k-mesh) to 70 s (24 atoms, 12 k-points) on 4 vCPUs (AMD EPYC), summing to 22 min.", "r²SCAN DFPT permittivity and Born charges with their ground state (8 atoms, 72 k-points, further k-points of its own for the field's response): 33 s on 16 vCPUs (AMD EPYC).", "phono3py and FourPhonon, phonon Boltzmann transport with three-phonon scattering and randomly sampled four-phonon processes, after a fit of force constants to given forces (8 atoms, 1,377 three-phonon q-points): 4.0 min on 16 vCPUs (AMD EPYC).", "Together these used 11 vCPU-hours."]}}